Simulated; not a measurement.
{"material": "amorphous SiO₂/largely crystalline HfO₂ with an oxide layer of 50% La and 50% Pa", "family": "dipole layers between amorphous silica and largely crystalline hafnia", "design": {"dopant": "La", "codopant": "Pa", "share": 50}, "added_cations_1e14_per_cm2": {"La": 3.63, "Pa": 3.63}, "method": "Learned potentials made this structure. NEP89 quenched the two films, and PET-MAD relaxed them, and then, with every mass set to 25 u, melted the middle of the stack at 5000 K, held it at 3200 K for 4.5 ps, cooled it to 1400 K in 9 ps and then to 100 K, and relaxed it. r²SCAN at 500 eV (PAW, Γ point, dipole correction) then relaxed it for up to 12 steps, towards 0.12 eV/Å. Atoms tagged 0 stayed where the potentials put them, and those tagged 2 moved as one body. The undoped stacks' and crystalline oxides' values were calculated beforehand in the DFT code, with the same PAW files. A threshold shift is the vacuum step of a blank, which is the same stack with a layer of HfO₂, less this stack's.", "check_against_measurements": "This method missed its check: for six elements, differences between mean shifts were 0.32 V off, where 0.25 was allowed and predicting no change gives 0.44. That supports a large change's direction, and not its size. The other quantities are unchecked. No measured shift was compared for Pa.", "limits": "There is no silicon channel, gate metal or fixed charge, and the layer was put at the interface by hand. The potentials have no explicit long-range electrostatics. PET-MAD's energies favour large dipoles more than r²SCAN's do, so it probably exaggerates differences between layers. The slab's free faces can set its gap. The melt's height is fixed by an assumed volume for each oxide, which the added thickness mostly repeats.", "note": "This is one small glass. Its step scatters from glass to glass by 0.6 to 1.2 V, depending on the layer, so only the mean of many is a prediction. A state's shares are as the DFT code divides it among the atoms, and another division would give other shares.", "zero_of_the_shifts": "The blank only adds HfO₂ to HfO₂, which should shift nothing, yet its vacuum step lies 0.26 ± 0.05 V from that of the stack with no layer, for an unknown cause. So the zero of these shifts is unsure by about that much, and those from the blank were mostly more negative than the measured ones.", "threshold_shift_of_all_cells_V": {"mean": -0.387, "standard_error": 0.07, "cells": 128, "mean_from_the_stack_with_no_layer": -0.122}, "r2SCAN": {"vacuum_step_hafnia_less_silica_eV": -1.159, "slab_gap_eV": 2.933, "highest_filled_state_shares": {"Si": 0.0, "O": 0.95, "Hf": 0.04, "Pa": 0.01, "La": 0.0}, "lowest_empty_state_shares": {"Si": 0.0, "O": 0.1, "Hf": 0.01, "Pa": 0.89, "La": 0.01}, "threshold_shift_V": -0.368, "largest_force_left_eV_per_angstrom": 0.06, "dopants": {"La": {"effective_coordination_number": 5.7, "oxygen_bond_angstrom": 2.42, "share_of_its_oxygens_on_Si": 0.27, "share_of_its_oxygens_on_Hf": 0.73}, "Pa": {"effective_coordination_number": 5.43, "oxygen_bond_angstrom": 2.178, "share_of_its_oxygens_on_Si": 0.16, "share_of_its_oxygens_on_Hf": 0.68}}, "Si_O_Si_bridges": 43, "oxygens_on_one_Si": 10, "O_O_bonds": 0}, "structure_from_the_learned_potentials": {"cell_angstrom": [10.5, 10.5, 30.0], "elements": "Si Si O O Si O Si O Si Si O O O O O O Si O O Si O O Si O O O O O Si O O O O Si O O Si Si O O Si O Si Si O O Si Si O O O O O O Si O O O O O O O Si O O Si O Si Si O O Si O O O Hf Hf O Hf Hf O Hf Hf O O O O O O Hf O O O O O O O O O Hf Hf O O O Hf Hf O O O Hf O O O O Hf O Hf O O Hf Hf O Hf Hf Hf Hf O O O O O Hf O Hf O O O O O Hf O O O Hf O O O Pa Pa La O O Pa O O La O O La O O O O O O Pa O La", "tags": "101011110001111000100001101100000001100111100011101010011100011000010001112212221112122122111221222121121112122221211122121121211122221121211122111111111111111111111111", "positions_angstrom": [[1.333, 2.338, 14.788], [3.743, 7.962, 6.372], [1.782, 4.922, 11.677], [6.683, 7.696, 8.267], [0.276, 4.934, 11.003], [1.348, 8.016, 9.6], [5.543, 9.859, 12.457], [2.691, 5.606, 9.356], [7.82, 4.75, 7.425], [2.595, 2.684, 7.702], [5.491, 1.182, 6.538], [4.196, 1.551, 10.61], [1.993, 5.659, 15.149], [1.405, 1.268, 13.547], [4.971, 8.306, 12.572], [7.615, 5.301, 8.944], [2.109, 6.927, 8.682], [10.08, 1.79, 8.538], [6.09, 6.612, 10.759], [6.416, 6.373, 9.152], [4.412, 10.348, 8.5], [3.906, 3.559, 8.021], [4.159, 0.345, 6.964], [8.709, 8.044, 13.521], [0.639, 7.217, 12.962], [9.396, 4.462, 7.262], [3.448, 3.111, 12.689], [5.991, 2.564, 12.328], [6.806, 7.455, 6.655], [1.114, 6.364, 7.55], [6.284, 1.548, 9.035], [2.072, 2.208, 9.138], [2.573, 7.153, 5.52], [4.028, 4.717, 9.142], [5.128, 5.672, 8.489], [0.051, 3.48, 10.343], [10.247, 7.679, 9.662], [6.64, 1.864, 7.469], [7.368, 5.939, 6.4], [0.686, 3.653, 14.15], [0.257, 0.865, 12.477], [9.741, 5.058, 12.219], [10.019, 8.282, 12.57], [9.496, 8.738, 6.727], [3.752, 9.564, 6.072], [1.523, 3.654, 7.028], [4.525, 1.953, 12.172], [0.593, 2.086, 9.75], [4.303, 4.261, 10.638], [0.493, 5.216, 5.332], [4.054, 5.871, 12.599], [6.892, 3.44, 7.192], [5.816, 10.054, 10.829], [9.544, 8.254, 8.288], [1.056, 6.641, 5.958], [10.353, 6.052, 9.896], [9.579, 8.305, 10.984], [0.679, 0.972, 10.917], [3.296, 7.754, 7.936], [2.926, 1.389, 6.811], [8.011, 1.134, 7.072], [9.369, 1.633, 12.742], [3.339, 4.544, 11.932], [10.473, 7.84, 5.775], [5.292, 7.533, 6.04], [9.605, 1.288, 7.044], [10.063, 10.273, 6.662], [5.173, 0.592, 9.754], [0.107, 3.94, 6.324], [7.954, 8.522, 6.185], [10.096, 2.412, 5.936], [5.449, 6.776, 12.281], [10.328, 0.742, 19.01], [5.873, 9.296, 21.041], [1.778, 4.087, 22.851], [8.498, 0.586, 24.233], [2.677, 7.653, 20.629], [4.497, 7.591, 22.657], [3.251, 0.588, 24.242], [5.912, 2.337, 23.132], [3.196, 9.594, 20.217], [7.98, 3.83, 16.34], [10.151, 7.559, 20.257], [9.749, 4.09, 22.647], [1.996, 4.357, 17.82], [9.748, 0.589, 22.65], [4.547, 2.341, 24.609], [3.664, 6.188, 19.843], [4.497, 0.592, 22.655], [0.665, 5.838, 23.132], [0.692, 2.116, 21.094], [5.958, 5.967, 21.02], [3.181, 1.75, 20.71], [9.746, 7.589, 22.648], [1.778, 7.59, 22.852], [0.618, 9.396, 21.01], [9.796, 2.34, 24.607], [7.356, 9.339, 24.656], [7.355, 5.834, 24.662], [7.016, 7.638, 20.632], [5.912, 9.338, 23.134], [7.168, 5.725, 16.617], [7.45, 0.349, 19.153], [2.105, 2.338, 24.668], [8.844, 4.247, 20.568], [6.758, 2.28, 19.001], [1.418, 7.707, 19.145], [2.106, 9.338, 24.667], [8.606, 8.904, 20.404], [3.25, 7.588, 24.244], [7.027, 0.588, 22.841], [4.497, 4.095, 22.657], [1.777, 0.588, 22.854], [2.605, 7.557, 16.753], [0.664, 2.338, 23.136], [8.604, 6.259, 20.753], [5.455, 5.513, 19.014], [4.458, 3.696, 19.183], [9.796, 9.334, 24.607], [8.501, 7.584, 24.234], [4.74, 0.54, 20.532], [7.354, 2.335, 24.656], [1.648, 0.631, 20.093], [0.13, 5.551, 14.075], [0.664, 9.337, 23.136], [9.029, 0.441, 20.452], [7.028, 4.088, 22.842], [6.226, 7.44, 18.804], [7.797, 2.52, 14.878], [8.354, 2.316, 20.583], [7.024, 7.586, 22.849], [3.25, 4.088, 24.243], [9.796, 5.835, 24.604], [8.5, 4.085, 24.232], [10.119, 6.889, 15.627], [6.393, 6.253, 13.478], [4.547, 5.839, 24.619], [7.187, 4.343, 19.286], [2.104, 5.838, 24.663], [0.102, 2.621, 17.824], [8.629, 5.063, 14.57], [5.37, 7.902, 15.831], [4.549, 9.34, 24.613], [5.91, 5.836, 23.14], [10.429, 9.822, 12.918], [5.023, 0.972, 18.523], [4.418, 0.479, 12.903], [3.811, 6.642, 15.464], [7.75, 7.088, 15.194], [2.314, 3.968, 20.359], [8.53, 2.439, 17.755], [4.488, 5.296, 17.056], [3.811, 3.065, 17.286], [5.884, 2.116, 20.936], [9.974, 4.348, 16.775], [7.928, 3.528, 12.777], [6.815, 10.059, 13.397], [0.357, 1.766, 15.975], [6.147, 9.435, 17.612], [7.854, 9.056, 16.181], [10.39, 4.05, 19.422], [6.038, 2.992, 17.078], [2.828, 2.557, 15.495], [2.027, 1.882, 18.425], [9.664, 6.922, 18.401], [0.754, 6.193, 17.31], [1.013, 6.117, 21.073], [8.503, 0.309, 14.608]]}, "structure_after_r2SCAN": {"cell_angstrom": [10.5, 10.5, 30.0], "elements": "Si Si O O Si O Si O Si Si O O O O O O Si O O Si O O Si O O O O O Si O O O O Si O O Si Si O O Si O Si Si O O Si Si O O O O O O Si O O O O O O O Si O O Si O Si Si O O Si O O O Hf Hf O Hf Hf O Hf Hf O O O O O O Hf O O O O O O O O O Hf Hf O O O Hf Hf O O O Hf O O O O Hf O Hf O O Hf Hf O Hf Hf Hf Hf O O O O O Hf O Hf O O O O O Hf O O O Hf O O O Pa Pa La O O Pa O O La O O La O O O O O O Pa O La", "tags": "101011110001111000100001101100000001100111100011101010011100011000010001112212221112122122111221222121121112122221211122121121211122221121211122111111111111111111111111", "positions_angstrom": [[1.183, 2.289, 14.68], [3.743, 7.962, 6.372], [1.748, 4.908, 11.651], [6.683, 7.696, 8.267], [0.243, 4.908, 10.986], [1.336, 7.996, 9.611], [5.517, 9.861, 12.441], [2.695, 5.607, 9.352], [7.82, 4.75, 7.425], [2.595, 2.684, 7.702], [5.491, 1.182, 6.538], [4.161, 1.537, 10.597], [1.839, 5.604, 15.143], [1.354, 1.226, 13.452], [4.887, 8.326, 12.492], [7.615, 5.301, 8.944], [2.109, 6.927, 8.682], [10.08, 1.79, 8.538], [6.068, 6.62, 10.745], [6.416, 6.373, 9.152], [4.412, 10.348, 8.5], [3.906, 3.559, 8.021], [4.159, 0.345, 6.964], [8.664, 7.969, 13.502], [0.599, 7.159, 12.97], [9.396, 4.462, 7.262], [3.412, 3.108, 12.676], [5.945, 2.574, 12.282], [6.806, 7.455, 6.655], [1.114, 6.364, 7.55], [6.284, 1.548, 9.035], [2.072, 2.208, 9.138], [2.573, 7.153, 5.52], [4.028, 4.717, 9.142], [5.128, 5.672, 8.489], [0.031, 3.427, 10.38], [10.237, 7.644, 9.651], [6.64, 1.864, 7.469], [7.368, 5.939, 6.4], [0.543, 3.601, 14.027], [0.207, 0.767, 12.408], [9.676, 5.071, 12.171], [9.968, 8.212, 12.56], [9.496, 8.738, 6.727], [3.752, 9.564, 6.072], [1.523, 3.654, 7.028], [4.487, 1.95, 12.155], [0.595, 2.056, 9.749], [4.29, 4.239, 10.63], [0.493, 5.216, 5.332], [3.997, 5.878, 12.552], [6.892, 3.44, 7.192], [5.831, 10.082, 10.828], [9.544, 8.254, 8.288], [1.056, 6.641, 5.958], [10.347, 6.013, 9.858], [9.542, 8.24, 10.973], [0.646, 0.883, 10.856], [3.296, 7.754, 7.936], [2.926, 1.389, 6.811], [8.011, 1.134, 7.072], [9.309, 1.514, 12.671], [3.301, 4.529, 11.9], [10.473, 7.84, 5.775], [5.292, 7.533, 6.04], [9.605, 1.288, 7.044], [10.063, 10.273, 6.662], [5.165, 0.598, 9.751], [0.107, 3.94, 6.324], [7.954, 8.522, 6.185], [10.096, 2.412, 5.936], [5.383, 6.798, 12.236], [10.136, 0.712, 18.852], [5.642, 9.277, 20.896], [1.515, 4.061, 22.712], [8.235, 0.56, 24.093], [2.463, 7.603, 20.511], [4.233, 7.566, 22.518], [2.988, 0.562, 24.103], [5.649, 2.312, 22.993], [2.949, 9.555, 20.107], [7.823, 3.799, 16.245], [9.912, 7.539, 20.134], [9.486, 4.064, 22.507], [1.814, 4.28, 17.737], [9.484, 0.563, 22.511], [4.284, 2.316, 24.469], [3.45, 6.177, 19.68], [4.234, 0.566, 22.515], [0.402, 5.812, 22.993], [0.442, 2.081, 20.944], [5.728, 5.93, 20.871], [2.947, 1.714, 20.586], [9.483, 7.564, 22.508], [1.514, 7.564, 22.713], [0.344, 9.399, 20.867], [9.532, 2.315, 24.467], [7.092, 9.313, 24.517], [7.092, 5.808, 24.522], [6.788, 7.609, 20.521], [5.649, 9.312, 22.995], [6.992, 5.668, 16.553], [7.261, 0.341, 18.971], [1.841, 2.313, 24.528], [8.654, 4.22, 20.425], [6.56, 2.269, 18.891], [1.192, 7.672, 19.018], [1.842, 9.313, 24.528], [8.364, 8.876, 20.239], [2.986, 7.563, 24.105], [6.764, 0.562, 22.702], [4.234, 4.07, 22.518], [1.514, 0.563, 22.715], [2.455, 7.521, 16.677], [0.401, 2.312, 22.997], [8.381, 6.224, 20.642], [5.277, 5.491, 18.85], [4.285, 3.665, 19.055], [9.533, 9.309, 24.468], [8.238, 7.559, 24.094], [4.502, 0.513, 20.402], [7.091, 2.31, 24.516], [1.427, 0.591, 19.958], [-0.0, 5.51, 14.068], [0.4, 9.312, 22.996], [8.831, 0.416, 20.289], [6.764, 4.062, 22.703], [6.013, 7.426, 18.686], [7.717, 2.444, 14.807], [8.14, 2.289, 20.447], [6.761, 7.56, 22.709], [2.986, 4.062, 24.104], [9.533, 5.81, 24.464], [8.237, 4.06, 24.092], [9.953, 6.831, 15.617], [6.319, 6.3, 13.438], [4.284, 5.813, 24.479], [6.998, 4.326, 19.16], [1.841, 5.813, 24.524], [-0.041, 2.611, 17.697], [8.469, 5.034, 14.496], [5.222, 7.817, 15.744], [4.286, 9.315, 24.474], [5.647, 5.81, 23.0], [10.417, 9.74, 12.904], [4.789, 0.973, 18.389], [4.394, 0.483, 12.898], [3.628, 6.628, 15.36], [7.62, 7.047, 15.145], [2.128, 3.932, 20.264], [8.394, 2.456, 17.664], [4.272, 5.221, 16.901], [3.629, 2.987, 17.202], [5.657, 2.071, 20.801], [9.865, 4.319, 16.619], [7.941, 3.424, 12.7], [6.772, 10.008, 13.406], [0.166, 1.697, 15.827], [5.936, 9.429, 17.496], [7.687, 9.023, 16.119], [10.214, 4.051, 19.289], [5.886, 2.97, 16.978], [2.65, 2.507, 15.409], [1.859, 1.825, 18.285], [9.465, 6.826, 18.311], [0.611, 6.153, 17.29], [0.803, 6.099, 20.94], [8.501, 0.261, 14.635]]}, "run_times": ["melt and quench of 2 cells with the learned potential PET-MAD, 64 runs (168 atoms): 1,933 to 6,230 s each on 4 vCPUs (AMD EPYC, Intel Xeon).", "r²SCAN relaxation, 128 runs (168 atoms): 371 to 2,107 s each on 16 vCPUs (AMD EPYC, Intel Xeon).", "HSE06 single point, 4 runs (168 atoms): 621 to 896 s each on 16 vCPUs (AMD EPYC, Intel Xeon)."]}